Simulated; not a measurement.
{"formula": "Ni5SnTe2", "space_group": "I4/mmm", "property": "electric field gradients and quadrupole couplings", "method": {"name": "r²SCAN+rVV10", "program": "our DFT code", "known_error": "In our tests on 74 crystals, none a known magnet or with a U, 83 quadrupole couplings lay typically 10% from the measured ones, but small ones can be far off, and in four salts with nearly degenerate d orbitals Fe's Mössbauer splittings were mostly 1.6 to 3 times too large."}, "notes": ["The gradients are for atoms at rest. Vzz is the tensor's principal value of largest size. A coupling is the size of eQVzz/h, for the isotope's tabulated quadrupole moment Q (Stone, IAEA, INDC(NDS)-0833, 2021). A site's number counts its element's sites in the structure's order.", "Spin–orbit coupling is left out, which can move the gradients at and beside Sn and Te. In our tests it moved some heavy elements' by next to nothing, and Bi's in Bi₂Se₃ by over half.", "The gradients are those of the magnetic state, whose order, uneven filling of the orbitals or slight distortion can give a site a gradient or an asymmetry that the structure's symmetry forbids. Where it makes a site's atoms differ, the largest is given. An NQR line leaves out the hyperfine field of that order, which would split it."], "caution": "Some of these results are doubtful; see the notes after them.", "values": {"sites": {"Ni1": {"Vzz_1e21_V_per_m2": -2.3, "asymmetry": 0.0, "Vzz_axis": "along c", "isotope": "61Ni", "quadrupole_coupling_size_MHz": 9.01, "highest_NQR_line_MHz": 4.51}, "Ni2": {"Vzz_1e21_V_per_m2": 1.66, "asymmetry": 0.61, "Vzz_axis": "along c", "isotope": "61Ni", "quadrupole_coupling_size_MHz": 6.52, "highest_NQR_line_MHz": 3.45}, "Sn": {"Vzz_1e21_V_per_m2": -2.85, "asymmetry": 0.0}, "Te": {"Vzz_1e21_V_per_m2": -8.71, "asymmetry": 0.0}}}, "structure": {"cell": {"a": 3.725, "c": 19.387}, "sites": [["Ni", "2a", 0, 0, 0], ["Ni", "8g", 0, 0.5, 0.0928], ["Sn", "2b", 0, 0, 0.5], ["Te", "4e", 0, 0, 0.1773]], "relaxed_in": "r²SCAN+rVV10", "starting_structure": "a calculated one from the Alexandria database"}, "ground_state": {"method": "r²SCAN+rVV10", "program": "our DFT code", "energy_above_hull_meV_per_atom": 0, "magnetic_order": "antiferromagnetic", "kind_of_order_is_decided_in_this_method": false}, "notes_on_the_results": {"notes": ["By Löwdin's projections, Ni1's d orbitals hold 8.93 electrons, and dxy + dx²−y² − (dxz + dyz)/2 − dz² is −0.03, with z along the axis of Vzz; Ni2's d orbitals hold 8.92 electrons, and dxy + dx²−y² − (dxz + dyz)/2 − dz² is +0.03, with z along the axis of Vzz. These counts move charge from anions to cations, so they compare only between sites with like neighbours, and to about 0.03 electron. A positive imbalance makes Vzz more positive, but uneven p orbitals, which aren't counted, often outweigh it.", "The gradient at Ni1 and Ni2 is less sure than the known error says. In our repeats of gradients over 0.3 × 10²¹ V/m² that passed our other checks, our DFT code's and VASP's sizes differed by over a quarter at 17 of 48 sites of Ni and 12 of 44 of Ir, against 4% of all others.", "At Sn and Te, a coarser mesh of k-points may change the gradient by up to a quarter, or by 0.04 × 10²¹ V/m² where it is small.", "The remaining notes are on the crystal's structure and ground state.", "The magnetic order is undecided, since the lowest states are too close to rank with confidence. Only some starts reach its moments, and DFT often gives such a metal moments that the real one lacks, so this one's may not be real."]}, "run_times": {"this_property": ["Our DFT code, r²SCAN+rVV10 single point with electric field gradients, 2 runs (8 atoms, spin-polarised): 86 s (1,600 k-points) and 1.9 min (3,125 k-points) on 16 vCPUs (AMD EPYC).", "Our DFT code, r²SCAN+rVV10 single point (8 atoms, 675 k-points, spin-polarised): 49 s on 16 vCPUs (AMD EPYC).", "Together these used 67 vCPU-minutes."]}}